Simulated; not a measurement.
{"formula": "C14H16N2OPd", "space_group": "P-1", "property": "effective masses", "method": {"name": "r²SCAN+rVV10 without spin–orbit coupling or phonons, as the bare bands' conductivity masses, averaged over each edge's carriers at 300 K", "program": "The DFT code and BoltzTraP2 26.3.1"}, "notes": ["A carrier's mass is the harmonic mean over directions.", "The distance to the next band is the least at one k-point, among the states within 0.1 eV of the edge.", "A density-of-states mass gives the effective density of states at 300 K, and can lie under the conductivity mass where a band isn't parabolic.", "Values are capped at 50 mₑ. A heavier mass is only rough, and the interpolation's noise can make it far too light.", "Coordinates of k are in the reciprocal axes of the conventional cell.", "The remaining notes are on the crystal's structure and ground state.", "In a crystal of molecules, the gap in r²SCAN+rVV10 was typically 35 to 45% narrower than by G₀W₀ in our tests."], "structure": {"cell": {"a": 7.501, "b": 9.011, "c": 9.397, "alpha": 82.63, "beta": 81.54, "gamma": 80.44}, "sites": [["N", "2i", 0.137, 0.0583, 0.3199], ["N", "2i", 0.3139, 0.8583, 0.5037], ["H", "2i", 0.0178, 0.5213, 0.6218], ["H", "2i", -0.0094, 0.8606, 0.1325], ["H", "2i", 0.0283, 0.107, 0.1271], ["H", "2i", 0.0724, 0.6205, 0.844], ["H", "2i", 0.145, 0.302, 0.5611], ["H", "2i", 0.1654, 0.7183, 0.0668], ["H", "2i", 0.1961, 0.9115, 0.0323], ["H", "2i", 0.2826, 0.1557, 0.6948], ["H", "2i", 0.3107, 0.2666, 0.9349], ["H", "2i", 0.2814, 0.5566, 0.2179], ["H", "2i", 0.3347, 0.4529, 0.9575], ["H", "2i", 0.3259, 0.5436, 0.4041], ["H", "2i", 0.4517, 0.9592, 0.8552], ["H", "2i", 0.4382, 0.6409, 0.5556], ["H", "2i", 0.5229, 0.3066, 0.9744], ["H", "2i", 0.4689, 0.3058, 0.2166], ["Pd", "2i", 0.2357, 0.8284, 0.3025], ["C", "2i", -0.0036, 0.3062, 0.2382], ["C", "2i", 0.0272, 0.3608, 0.3625], ["C", "2i", 0.0525, 0.1544, 0.2215], ["C", "2i", 0.114, 0.2621, 0.4652], ["C", "2i", 0.1388, 0.8268, 0.1125], ["C", "2i", 0.1695, 0.111, 0.4407], ["C", "2i", 0.2678, 0.0009, 0.5419], ["C", "2i", 0.3148, 0.0399, 0.6688], ["C", "2i", 0.3476, 0.6018, 0.2951], ["C", "2i", 0.4068, 0.348, 0.9156], ["C", "2i", 0.4102, 0.9299, 0.7579], ["C", "2i", 0.404, 0.7528, 0.5909], ["C", "2i", 0.4546, 0.7838, 0.7188], ["C", "2i", 0.4635, 0.3814, 0.7545], ["O", "2i", 0.3448, 0.3946, 0.6723]], "relaxed_in": "r²SCAN+rVV10", "starting_structure": "a measured one from the Crystallography Open Database"}, "values": {"electron_mass_mₑ": 14, "electron_masses_by_direction_mₑ": {"at 5° from [1−10]": 8.7, "at 10° from c": 11, "at 23° from [110]": "over 50"}, "electron_density_of_states_mass_mₑ": 9.4, "effective_density_of_conduction_states_at_300_K_per_cm3": 7.2e+20, "conduction_bottom_at": "zone-boundary point k = (0.5, 0, 0)", "distance_to_the_next_conduction_band_eV": 0.12, "hole_mass_mₑ": "over 50", "hole_masses_by_direction_mₑ": {"at 16° from [10−1]": 42, "at 16° from [1−11]": "over 50", "at 14° from b": "over 50"}, "hole_density_of_states_mass_mₑ": 19, "effective_density_of_valence_states_at_300_K_per_cm3": 2e+21, "valence_top_at": "zone-boundary point k = (0.5, 0, 0.5)", "distance_to_the_next_valence_band_eV": 0.0}, "ground_state": {"method": "r²SCAN+rVV10", "program": "dft", "energy_above_hull_meV_per_atom": 189, "magnetic_order": "none"}, "notes_on_the_results": {"notes": ["Electrons, whose edge lies at the zone-boundary point k = (0.5, 0, 0): 8.72 mₑ at 5° from [1−10], 11.1 at 10° from c and 68 at 23° from [110], with a harmonic mean of 13.7. Their density-of-states mass, with all bands and valleys, is 9.38 mₑ. At the edge's own wavevector, the next band lies 0.22 eV higher. Among the states within 0.1 eV of the edge, that vertical distance falls to about 0.12 eV.", "Holes, whose edge lies at the zone-boundary point k = (0.5, 0, 0.5): 42.2 mₑ at 16° from [10−1], 50 at 16° from [1−11] and 180 at 14° from b, with a harmonic mean of 61. Their density-of-states mass, with all bands and valleys, is 18.5 mₑ. At the edge's own wavevector, the next band lies 0.08 eV lower. Among the states within 0.1 eV of the edge, that vertical distance falls to zero."], "on_the_method": {"known_error": "We have no test on crystals of molecules or on bands as narrow as its electrons' and holes', whose masses depend strongly on the functional, and whose real carriers often hop as small polarons."}}, "run_times": {"this_property": ["r²SCAN+rVV10 single point with band energies, 5 runs (68 atoms, 3×3×3 k-mesh): from 14 s (bands at 1 k-point) to 2.6 min (bands at 320 k-points) on 16 vCPUs (Intel Xeon), summing to 6.2 min.", "BoltzTraP2, band interpolation and Boltzmann transport (68 atoms, 7 bands, 305 irreducible k-points): 3 s on 4 vCPUs (AMD EPYC).", "Together these used 99 vCPU-minutes."]}}